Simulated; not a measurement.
{"material": "amorphous SiO₂/largely crystalline HfO₂ with an oxide layer of 75% Mg and 25% Y", "family": "dipole layers between amorphous silica and largely crystalline hafnia", "design": {"dopant": "Mg", "codopant": "Y", "share": 25}, "added_cations_1e14_per_cm2": {"Mg": 5.44, "Y": 1.81}, "method": "Learned potentials made this structure. NEP89 quenched the two films, and PET-MAD relaxed them, and then, with every mass set to 25 u, melted the middle of the stack at 5000 K, held it at 3200 K for 4.5 ps, cooled it to 1400 K in 9 ps and then to 100 K, and relaxed it. r²SCAN at 500 eV (PAW, Γ point, dipole correction) then relaxed it for up to 12 steps, towards 0.12 eV/Å. Atoms tagged 0 stayed where the potentials put them, and those tagged 2 moved as one body. The undoped stacks' and crystalline oxides' values were calculated beforehand in the DFT code, with the same PAW files. A threshold shift is the vacuum step of a blank, which is the same stack with a layer of HfO₂, less this stack's.", "check_against_measurements": "This method missed its check: for six elements, differences between mean shifts were 0.32 V off, where 0.25 was allowed and predicting no change gives 0.44. That supports a large change's direction, and not its size. The other quantities are unchecked. Measured with Y alone, in other stacks: −0.14 V for 0.1 nm of its oxide, and −0.22 V for 0.7 nm (Zheng et al., IEEE Transactions on Electron Devices, 2022).", "limits": "There is no silicon channel, gate metal or fixed charge, and the layer was put at the interface by hand. The potentials have no explicit long-range electrostatics. PET-MAD's energies favour large dipoles more than r²SCAN's do, so it probably exaggerates differences between layers. The slab's free faces can set its gap. The melt's height is fixed by an assumed volume for each oxide, which the added thickness mostly repeats.", "note": "This is one small glass. Its step scatters from glass to glass by 0.6 to 1.2 V, depending on the layer, so only the mean of many is a prediction. A state's shares are as the DFT code divides it among the atoms, and another division would give other shares.", "zero_of_the_shifts": "The blank only adds HfO₂ to HfO₂, which should shift nothing, yet its vacuum step lies 0.26 ± 0.05 V from that of the stack with no layer, for an unknown cause. So the zero of these shifts is unsure by about that much, and those from the blank were mostly more negative than the measured ones.", "threshold_shift_of_all_cells_V": {"mean": -0.3, "standard_error": 0.068, "cells": 128, "mean_from_the_stack_with_no_layer": -0.035}, "r2SCAN": {"vacuum_step_hafnia_less_silica_eV": -2.679, "slab_gap_eV": 2.597, "highest_filled_state_shares": {"O": 0.95, "Si": 0.04, "Hf": 0.0, "Mg": 0.01, "Y": 0.0}, "lowest_empty_state_shares": {"O": 0.41, "Si": 0.0, "Hf": 0.59, "Mg": 0.0, "Y": 0.0}, "threshold_shift_V": 0.818, "largest_force_left_eV_per_angstrom": 0.088, "dopants": {"Mg": {"effective_coordination_number": 4.23, "oxygen_bond_angstrom": 2.046, "share_of_its_oxygens_on_Si": 0.52, "share_of_its_oxygens_on_Hf": 0.56}, "Y": {"effective_coordination_number": 4.72, "oxygen_bond_angstrom": 2.25, "share_of_its_oxygens_on_Si": 0.9, "share_of_its_oxygens_on_Hf": 0.3}}, "Si_O_Si_bridges": 39, "oxygens_on_one_Si": 18, "O_O_bonds": 0}, "structure_from_the_learned_potentials": {"cell_angstrom": [10.5, 10.5, 28.0], "elements": "O O O O Si O Si O O O O O Si O O Si Si Si O Si Si O O O Si O Si O O Si O O O Si O O O O O Si Si O O Si O O O O O Si Si O O O O O O Si Si O Si O O O Si Si O O Si O O Si O Hf Hf O O O O O O O O O O O O Hf O O Hf Hf O O O Hf Hf O O Hf O Hf Hf O Hf Hf Hf Hf O O Hf O Hf O O O O O O O O O O Hf O O O O Hf Hf Hf Hf O O O O Hf O Hf O O Hf O O O O O Mg Mg Mg Y O O Mg O O Y Mg O O Mg", "tags": "01001111001000010100011011110001001000001110110010001011111100011010110121211222221112211222122211121112112111222212111121112122211212222221211111111111111111111", "positions_angstrom": [[7.958, 3.794, 7.432], [6.337, 8.832, 9.842], [5.118, 6.359, 5.132], [9.864, 5.05, 5.881], [2.837, 9.739, 9.391], [0.638, 3.058, 9.533], [3.443, 5.029, 13.491], [8.433, 1.744, 13.846], [9.252, 0.925, 7.583], [0.346, 1.408, 5.45], [8.554, 4.203, 10.952], [6.62, 9.999, 7.446], [1.799, 3.466, 8.394], [5.679, 4.941, 7.221], [5.818, 0.955, 5.273], [0.579, 8.964, 10.853], [1.825, 1.175, 6.128], [6.133, 9.309, 11.377], [1.164, 7.209, 6.339], [4.845, 2.131, 5.824], [5.746, 4.946, 5.588], [6.392, 4.026, 9.466], [6.035, 0.931, 14.265], [1.703, 10.051, 6.134], [3.961, 0.936, 11.324], [6.119, 7.978, 12.278], [7.666, 6.272, 15.044], [2.446, 5.77, 14.535], [5.318, 7.782, 7.462], [0.31, 5.913, 6.913], [3.46, 8.271, 5.787], [3.738, 3.654, 14.404], [8.858, 8.914, 8.612], [5.643, 9.071, 8.395], [2.224, 8.868, 10.651], [2.117, 8.838, 8.212], [7.311, 4.863, 5.123], [4.976, 3.59, 5.072], [1.847, 2.175, 7.416], [2.095, 8.552, 6.614], [9.196, 7.414, 9.165], [0.188, 9.113, 12.404], [8.434, 0.968, 9.941], [9.296, 1.217, 5.954], [10.306, 7.606, 10.33], [3.09, 3.718, 9.313], [4.357, 10.012, 8.713], [9.771, 6.56, 7.938], [7.922, 6.492, 9.685], [6.4, 3.652, 7.905], [5.002, 7.804, 5.862], [8.697, 2.614, 5.378], [7.222, 10.316, 12.042], [8.28, 0.032, 5.404], [0.176, 10.193, 9.806], [0.252, 0.878, 14.702], [3.1, 4.556, 11.996], [9.235, 0.008, 8.979], [7.365, 0.459, 13.507], [2.805, 0.765, 10.098], [6.719, 10.214, 5.809], [3.318, 1.574, 5.55], [5.481, 2.404, 7.334], [10.379, 3.513, 14.464], [10.092, 2.081, 13.751], [8.514, 4.124, 5.936], [4.83, 2.234, 11.099], [6.064, 8.851, 5.184], [7.428, 5.075, 10.336], [7.303, 6.015, 13.499], [1.253, 4.799, 7.645], [6.035, 6.423, 12.615], [6.325, 2.434, 21.105], [9.579, 9.306, 18.685], [7.79, 2.432, 22.497], [0.006, 2.167, 12.203], [0.124, 4.06, 19.358], [1.072, 5.934, 21.108], [1.073, 9.439, 21.104], [1.075, 2.437, 21.114], [9.048, 9.447, 20.907], [3.836, 7.688, 22.863], [5.018, 7.831, 19.293], [3.904, 5.872, 16.692], [6.831, 10.054, 16.991], [6.642, 4.18, 22.927], [3.8, 9.448, 20.908], [9.724, 4.648, 15.989], [3.018, 1.283, 12.606], [3.835, 4.186, 22.874], [5.212, 7.682, 21.398], [7.795, 5.931, 22.496], [5.02, 4.06, 19.267], [1.398, 7.687, 22.916], [9.051, 2.435, 20.915], [5.206, 0.684, 21.397], [6.37, 3.934, 17.44], [6.774, 7.422, 15.686], [8.171, 9.906, 14.487], [10.456, 0.687, 21.399], [1.072, 5.21, 16.626], [6.278, 8.162, 17.447], [3.326, 9.201, 18.746], [6.648, 7.682, 22.923], [2.829, 4.264, 16.173], [8.191, 0.787, 16.1], [7.795, 9.436, 22.493], [3.425, 2.622, 18.707], [4.304, 8.821, 17.022], [2.014, 2.385, 17.236], [2.545, 5.934, 22.493], [6.322, 9.434, 21.108], [2.543, 2.436, 22.502], [9.082, 4.186, 22.87], [2.592, 4.588, 18.655], [1.391, 0.684, 22.926], [6.083, 5.489, 11.279], [2.515, 7.252, 18.577], [6.777, 2.047, 16.877], [9.604, 10.009, 16.81], [9.082, 0.684, 22.872], [9.893, 0.762, 19.264], [6.238, 6.008, 18.01], [4.199, 5.966, 18.716], [6.639, 0.684, 22.922], [1.59, 8.921, 15.473], [3.833, 0.687, 22.87], [1.394, 4.188, 22.928], [10.46, 7.687, 21.395], [9.338, 2.691, 18.795], [0.854, 5.858, 18.57], [10.459, 4.184, 21.402], [3.496, 0.741, 15.655], [9.049, 5.937, 20.911], [9.087, 7.688, 22.864], [3.802, 5.932, 20.911], [2.544, 9.439, 22.492], [3.8, 2.439, 20.916], [5.207, 4.181, 21.402], [7.725, 3.849, 18.888], [6.324, 5.93, 21.111], [1.683, 0.372, 16.21], [1.67, 10.025, 18.067], [9.472, 5.673, 17.778], [4.452, 3.176, 17.039], [0.053, 7.676, 19.295], [4.698, 10.016, 11.52], [8.028, 6.047, 19.072], [5.159, 0.671, 16.774], [2.955, 7.472, 15.786], [10.184, 8.839, 14.41], [9.34, 2.615, 16.8], [9.291, 6.526, 15.057], [4.6, 4.048, 10.519], [7.557, 4.812, 15.862], [4.258, 0.707, 18.751], [1.905, 2.804, 11.268], [4.204, 1.692, 14.096], [4.693, 6.08, 13.417], [7.952, 8.133, 18.607], [9.393, 2.548, 10.483]]}, "structure_after_r2SCAN": {"cell_angstrom": [10.5, 10.5, 28.0], "elements": "O O O O Si O Si O O O O O Si O O Si Si Si O Si Si O O O Si O Si O O Si O O O Si O O O O O Si Si O O Si O O O O O Si Si O O O O O O Si Si O Si O O O Si Si O O Si O O Si O Hf Hf O O O O O O O O O O O O Hf O O Hf Hf O O O Hf Hf O O Hf O Hf Hf O Hf Hf Hf Hf O O Hf O Hf O O O O O O O O O O Hf O O O O Hf Hf Hf Hf O O O O Hf O Hf O O Hf O O O O O Mg Mg Mg Y O O Mg O O Y Mg O O Mg", "tags": "01001111001000010100011011110001001000001110110010001011111100011010110121211222221112211222122211121112112111222212111121112122211212222221211111111111111111111", "positions_angstrom": [[7.958, 3.794, 7.432], [6.334, 8.82, 9.844], [5.118, 6.359, 5.132], [9.864, 5.05, 5.881], [2.842, 9.738, 9.383], [0.652, 3.063, 9.535], [3.512, 5.021, 13.461], [8.518, 1.739, 13.82], [9.252, 0.925, 7.583], [0.346, 1.408, 5.45], [8.557, 4.188, 10.955], [6.62, 9.999, 7.446], [1.799, 3.466, 8.394], [5.679, 4.941, 7.221], [5.818, 0.955, 5.273], [0.599, 8.958, 10.834], [1.825, 1.175, 6.128], [6.144, 9.31, 11.373], [1.164, 7.209, 6.339], [4.845, 2.131, 5.824], [5.746, 4.946, 5.588], [6.404, 4.026, 9.465], [6.147, 0.931, 14.299], [1.703, 10.051, 6.134], [3.966, 0.937, 11.322], [6.114, 7.986, 12.288], [7.752, 6.258, 14.986], [2.496, 5.754, 14.49], [5.318, 7.782, 7.462], [0.31, 5.913, 6.913], [3.46, 8.271, 5.787], [3.806, 3.644, 14.365], [8.858, 8.914, 8.612], [5.643, 9.071, 8.395], [2.244, 8.857, 10.644], [2.117, 8.838, 8.212], [7.311, 4.863, 5.123], [4.976, 3.59, 5.072], [1.847, 2.175, 7.416], [2.095, 8.552, 6.614], [9.202, 7.416, 9.162], [0.22, 9.11, 12.39], [8.453, 0.961, 9.95], [9.296, 1.217, 5.954], [10.318, 7.603, 10.324], [3.096, 3.718, 9.305], [4.357, 10.012, 8.713], [9.771, 6.56, 7.938], [7.935, 6.491, 9.69], [6.4, 3.652, 7.905], [5.002, 7.804, 5.862], [8.697, 2.614, 5.378], [7.248, 10.307, 12.034], [8.28, 0.032, 5.404], [0.193, 10.182, 9.791], [0.324, 0.895, 14.686], [3.164, 4.575, 11.967], [9.245, 0.005, 8.974], [7.448, 0.454, 13.486], [2.812, 0.758, 10.102], [6.719, 10.214, 5.809], [3.318, 1.574, 5.55], [5.481, 2.404, 7.334], [10.488, 3.516, 14.428], [10.172, 2.082, 13.72], [8.514, 4.124, 5.936], [4.825, 2.245, 11.106], [6.064, 8.851, 5.184], [7.445, 5.069, 10.328], [7.391, 6.028, 13.438], [1.253, 4.799, 7.645], [6.083, 6.425, 12.6], [6.35, 2.43, 21.052], [9.579, 9.286, 18.645], [7.814, 2.428, 22.444], [0.065, 2.161, 12.172], [0.162, 4.044, 19.307], [1.096, 5.931, 21.055], [1.097, 9.435, 21.052], [1.099, 2.434, 21.061], [9.072, 9.444, 20.854], [3.86, 7.684, 22.811], [5.082, 7.823, 19.245], [3.949, 5.87, 16.653], [6.942, 10.029, 16.96], [6.667, 4.176, 22.874], [3.824, 9.445, 20.855], [9.816, 4.639, 15.946], [3.043, 1.281, 12.617], [3.859, 4.182, 22.821], [5.236, 7.679, 21.345], [7.819, 5.928, 22.443], [5.079, 4.051, 19.215], [1.422, 7.683, 22.864], [9.075, 2.432, 20.862], [5.23, 0.681, 21.344], [6.448, 3.934, 17.391], [6.869, 7.41, 15.636], [8.269, 9.897, 14.445], [10.481, 0.684, 21.346], [1.15, 5.209, 16.593], [6.341, 8.147, 17.385], [3.408, 9.199, 18.686], [6.672, 7.679, 22.87], [2.892, 4.246, 16.126], [8.296, 0.771, 16.061], [7.819, 9.432, 22.44], [3.509, 2.606, 18.644], [4.384, 8.806, 16.97], [2.108, 2.392, 17.164], [2.569, 5.931, 22.44], [6.346, 9.43, 21.055], [2.567, 2.432, 22.449], [9.106, 4.183, 22.818], [2.652, 4.569, 18.615], [1.415, 0.681, 22.873], [6.102, 5.497, 11.266], [2.572, 7.26, 18.549], [6.914, 2.037, 16.91], [9.683, 9.967, 16.767], [9.106, 0.68, 22.819], [9.921, 0.749, 19.214], [6.292, 6.0, 17.946], [4.252, 5.959, 18.66], [6.664, 0.681, 22.87], [1.684, 8.922, 15.428], [3.857, 0.684, 22.817], [1.418, 4.185, 22.876], [10.484, 7.684, 21.342], [9.367, 2.686, 18.744], [0.916, 5.849, 18.53], [10.483, 4.18, 21.35], [3.613, 0.741, 15.625], [9.074, 5.934, 20.858], [9.111, 7.685, 22.811], [3.826, 5.928, 20.858], [2.568, 9.435, 22.439], [3.824, 2.436, 20.863], [5.231, 4.177, 21.349], [7.789, 3.883, 18.852], [6.348, 5.927, 21.059], [1.794, 0.372, 16.134], [1.809, 10.09, 18.007], [9.545, 5.688, 17.734], [4.542, 3.177, 16.982], [0.097, 7.687, 19.238], [4.718, 10.027, 11.527], [8.079, 6.034, 19.006], [5.286, 0.675, 16.731], [3.041, 7.465, 15.695], [10.261, 8.8, 14.387], [9.442, 2.626, 16.759], [9.373, 6.518, 15.014], [4.62, 4.061, 10.494], [7.636, 4.802, 15.802], [4.398, 0.708, 18.75], [1.952, 2.825, 11.242], [4.306, 1.693, 14.049], [4.782, 6.048, 13.455], [7.979, 8.099, 18.592], [9.419, 2.548, 10.46]]}, "run_times": ["melt and quench of 2 cells with the learned potential PET-MAD, 64 runs (161 atoms): 2,203 to 5,291 s each on 4 vCPUs (AMD EPYC, Intel Xeon).", "r²SCAN relaxation, 128 runs (161 atoms): 107 to 1,640 s each on 16 vCPUs (AMD EPYC, Intel Xeon).", "HSE06 single point, 4 runs (161 atoms): 355 to 599 s each on 16 vCPUs (AMD EPYC)."]}